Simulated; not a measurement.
{"formula": "Cs3MnBr7", "space_group": "P4/mbm", "property": "magnetocrystalline anisotropy and orbital moments", "method": {"name": "r²SCAN with spin–orbit coupling, in the projected form, by second variation, without the spins' canting", "program": "dft", "known_error": "On insulators with first-row d³ or high-spin d⁵ ions in our tests, it missed the measured anisotropy by up to 0.35 meV per magnetic atom. On eight of those in the DFT code, second variation missed by up to 0.13 meV, which was half of that crystal's measured value, and gave the wrong sign for one with a tiny anisotropy. r²SCAN has no unique form for spins that can tilt. On 60 random magnets with small cells, in the DFT code but with older PAW data and coarser k-meshes, the spin–orbit part in its multicollinear form, which we trust less, differed from the projected form's by a median of 21%, and had the other sign for 6."}, "notes": ["The anisotropy is for 0 K, and includes the dipolar energy. We haven't tested the orbital moments against measurements.", "An element's sites are numbered as they come in the structure.", "The remaining notes are on the crystal's structure and ground state.", "In our tests on five chlorides and bromides, the gap in r²SCAN with a U was up to 1.5 eV too narrow.", "r²SCAN+U+rVV10 can choose the wrong magnetic order, or give one to a crystal that really has none."], "caution": "Some of these results are doubtful; see the notes after them.", "structure": {"cell": {"a": 10.298, "c": 7.451}, "sites": [["Cs", "2a", 0, 0, 0], ["Cs", "4h", 0.1763, 0.6763, 0.5], ["Mn", "2d", 0, 0.5, 0], ["Br", "2b", 0, 0, 0.5], ["Br", "4g", 0.1698, 0.6698, 0], ["Br", "8k", 0.3806, 0.8806, 0.2358]], "relaxed_in": "r²SCAN+U+rVV10 (U = 1.7 eV on Mn)", "starting_structure": "a calculated one from the Alexandria database"}, "values": {"anisotropy_constant_MJ_per_m3": -0.057, "anisotropy_energy_meV_per_magnetic_atom": -0.14, "easy_plane_at_right_angles_to": "c", "direction_is_clear_of_the_known_error": false, "spin_magnetisation_T": 0.09, "orbital_moments_μB": {"spins along c": {"Mn": 0.041, "Br2": 0.016, "Br3": 0.01}, "spins along a": {"Mn": 0.045, "Br2": 0.008, "Br3": 0.014}}}, "ground_state": {"method": "r²SCAN+U+rVV10", "program": "dft", "energy_above_hull_meV_per_atom": 67, "magnetic_order": "ferromagnetic"}, "notes_on_the_results": {"notes": ["Spin–orbit coupling is added to the collinear state by second variation. In r²SCAN the spin moments within atomic spheres are Mn 3.23, Br2 −0.05, Br3 −0.05 μB. This calculation leaves out the U, so its moments and gap differ from the ground state's. Without spin–orbit coupling, and on a rough k-mesh, the gap is about 0.7 eV.", "The spins come out lying in the plane at right angles to c. Along c they cost 0.141 meV per magnetic atom more, so K = −0.057 MJ/m³, to within about 0.001 from the k-points and their smearing. In our tests on insulators semilocal functionals have missed by as much as this K, so which direction is easiest is in some doubt.", "In meV per magnetic atom, the energy along a less that along c is made of −0.140 from spin–orbit coupling in second variation and −0.001 from the dipolar fields between the atoms (without a sample's shape). Half the change in each element's spin–orbit energy is Cs −0.002, Mn +0.033, Br −0.160. That splits what two elements cause together equally between them, and would add up to the first part if second order were exact.", "Orbital moments are means over a site's atoms, projected on orthogonalised (Löwdin) atomic orbitals, in second variation, and positive where parallel to the atom's spin.", "The anisotropy field 2|K|/M would be 1.62 T, but no field, magnetic hardness or energy product is given as a value where μ₀M is under 0.2 T.", "The dipolar part is summed over the spin density of the run without spin–orbit coupling. It leaves out each atom's field on itself, taking an atom to be all the points that lie nearest to it.", "In its projected form, r²SCAN sees the spin density only along the direction that is being tested, so a tilt of the spins away from that direction has no exchange field. Symmetry lets the spins cant when they lie along some of these directions. The projected form leaves out the energy of that canting, which can exceed the whole anisotropy, and reverse its sign. Second variation in the multicollinear form, which includes canting but can also give an ion a false anisotropy, above all one of spin ½, would make the whole energy along a less that along c −0.123 meV per magnetic atom, in place of −0.141.", "The finest k-mesh has 288 points, with a smearing of 0.05 eV. The directions are compared by their free energies at that smearing. The PAW data and the cutoff, of 528 eV, are the defaults of the DFT code."]}, "run_times": {"this_property": ["r²SCAN single point (22 atoms, 36 k-points, spin-polarised): 77 s on 8 vCPUs (Intel Xeon).", "NumPy and SciPy, dipolar sum over the spin density: 56 s on 8 vCPUs (Intel Xeon).", "r²SCAN single point with force-theorem magnetic anisotropy, continued from the converged state, 2 runs (22 atoms, 36 k-points, 288-point k-mesh for the non-self-consistent bands, spin-polarised): 8.4 to 10 min each on 8 vCPUs (Intel Xeon).", "Together these used 2.8 vCPU-hours."]}}